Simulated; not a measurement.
{"formula": "LiPd2Ge", "space_group": "Fm-3m", "property": "relaxed structure and ground state", "method": {"name": "r²SCAN+D3", "program": "dft", "in_general": "The crystal is relaxed with density functional theory in a plane-wave PAW code, using r²SCAN+D3, with spin. That is r²SCAN, a meta-GGA functional, with the D3(BJ) correction for dispersion forces. DFT starts from a learned potential's guess (PET-MAD or PET-OMat) where that lies near the starting structure, and from the starting structure too where the guess goes far. A few collinear magnetic orders are tried wherever a moment survives, and the relaxation keeps the starting symmetry unless such an order lowers it. All this is at 0 K, for perfectly ordered crystals, without zero-point energy, spin–orbit coupling or a Hubbard U. D3 adds an attraction between pairs of atoms, whose strength goes by their elements and their numbers of neighbours. It is used with Becke–Johnson damping and without its three-body term. D4 has one, but its pair terms differ too, since they depend on charges and have other fitted numbers. In the binding between layers, chains or molecules, that difference outweighed the triples in about half of 38 crystals that we compared. For some elements the pairs' strength can change abruptly with the number of neighbours, which put steps of up to 75 meV per atom in the energies of their measured crystals as we scaled the cells. Such steps turned up with Cr, Mn, Fe, Co, Ni, Ge, Mo, Tc, Ru, Pd, In, Sn, W, Re, Tl and Pb, though seldom with some of them."}, "notes": ["The dispersion term of r²SCAN+D3 can change abruptly with an atom's number of neighbours. As we scaled measured crystals' cells, this put steps of up to 5 meV per atom in the energies of some with Ge, and of up to 2 meV per atom in the energies of some with Pd. We didn't check this crystal or its elements' references for such a step. One could make its cell and energy wrong."], "values": {"volume_Å3_per_atom": 13.38, "density_g_per_cm3": 9.07, "formation_energy_eV_per_atom": -0.619, "band_gap_eV": 0.0, "magnetic_order": "none"}, "structure": {"cell": {"a": 5.983}, "sites": [["Li", "4a", 0, 0, 0], ["Pd", "8c", 0.25, 0.25, 0.25], ["Ge", "4b", 0.5, 0.5, 0.5]], "relaxed_in": "r²SCAN+D3", "starting_structure": "a calculated one from the Materials Project", "before_relaxation": {"space_group": "Fm-3m", "cell": {"a": 6.024}, "sites": [["Li", "4a", 0, 0, 0], ["Pd", "8c", 0.25, 0.25, 0.25], ["Ge", "4b", 0.5, 0.5, 0.5]]}}, "notes_on_the_results": {"notes": ["Relaxed LiPd₂Ge: space group Fm-3m, 4 atoms in the primitive cell, 13.38 Å³ per atom, 9.07 g/cm³", "Neighbours: Li has 8 Pd at 2.59 Å and 6 Ge at 2.99 Å. Pd has 4 Ge at 2.59 Å, 4 Li at 2.59 Å and 6 Pd at 2.99 Å. Ge has 8 Pd at 2.59 Å and 6 Li at 2.99 Å.", "Formation energy: −0.619 eV per atom, from bcc Li (space group Im-3m), fcc Pd (space group Fm-3m, ferromagnetic in r²SCAN+D3, unlike the real metal; the moments lower it by about 10 meV per atom) and Ge (space group Fd-3m).", "Magnetism: no moments. No lower state came from starting with parallel spins.", "Band gap (r²SCAN+D3): none, so it is a metal. The density of states at the Fermi level, averaged over about 0.1 eV, is 0.40 per eV per atom."]}, "run_times": {"this_calculation": ["r²SCAN+D3 single point, 4 runs (4 atoms): from 3 s (6×6×6 k-mesh, spin-polarised) to 6 s (9×9×9 k-mesh, spin-polarised, light settings) on 4 vCPUs, summing to 17 s.", "r²SCAN+D3 relaxation, 2 runs (4 atoms): 4 s (9×9×9 k-mesh, 6 steps) and 14 s (16×16×16 k-mesh, 5 steps) on 4 vCPUs.", "r²SCAN+D3 single point with band energies (4 atoms, 9×9×9 k-mesh, bands at 145 k-points): 4 s on 4 vCPUs (AMD EPYC).", "s-dftd3, D3 dispersion energies at several volumes (4 atoms): 2 s on 4 vCPUs (AMD EPYC).", "Together these used 2.7 vCPU-minutes."]}}